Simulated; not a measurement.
{"formula": "PdPt2Sn4", "space_group": "C2/m", "property": "electric field gradients and quadrupole couplings", "method": {"name": "r²SCAN", "program": "our DFT code", "known_error": "These runs use's own PAW data, which differ from the ground state's."}, "notes": ["The gradients are for atoms at rest. Vzz is the tensor's principal value of largest size. A coupling is the size of eQVzz/h, for the isotope's tabulated quadrupole moment Q (Stone, IAEA, INDC(NDS)-0833, 2021). A site's number counts its element's sites in the structure's order.", "Spin–orbit coupling is left out, which can move the gradients at and beside Pt and Sn. In our tests it moved some heavy elements' by next to nothing, and Bi's in Bi₂Se₃ by over half.", "We haven't compared a gradient at Pt with measurement, so the known error doesn't cover it."], "caution": "Some of these results are doubtful; see the notes after them.", "structure": {"cell": {"a": 13.077, "b": 3.927, "c": 6.665, "beta": 118.17}, "sites": [["Pd", "2a", 0, 0, 0], ["Pt", "4i", 0.2514, 0, 0.2817], ["Sn", "4i", 0.1033, 0, 0.4652], ["Sn", "4i", 0.3643, 0, 0.033]], "relaxed_in": "r²SCAN", "starting_structure": "a calculated one from the Alexandria database"}, "values": {"sites": {"Pd": {"Vzz_1e21_V_per_m2": -5.87, "asymmetry": 0.7, "isotope": "105Pd", "quadrupole_coupling_size_MHz": 93.7, "highest_NQR_line_MHz": 26.0}, "Pt": {"Vzz_1e21_V_per_m2": -16.5, "asymmetry": 0.28, "Vzz_axis": "towards a neighbouring Pd"}, "Sn1": {"Vzz_1e21_V_per_m2": 10.3, "asymmetry": 0.9}, "Sn2": {"Vzz_1e21_V_per_m2": 10.9, "asymmetry": 0.31}}}, "ground_state": {"method": "r²SCAN", "program": "our DFT code", "energy_above_hull_meV_per_atom": 41, "magnetic_order": "none"}, "notes_on_the_results": {"notes": ["By Löwdin's projections in our DFT code, Pt's d orbitals hold 9.07 electrons, and dxy + dx²−y² − (dxz + dyz)/2 − dz² is +0.02, with z along the axis of Vzz. These counts move charge from anions to cations, so they compare only between sites with like neighbours, and to about 0.03 electron. A positive imbalance makes Vzz more positive, but uneven p orbitals, which aren't counted, often outweigh it.", "The gradient at Pd and Pt is what is left of large parts that cancel. In our repeats of gradients over 0.3 × 10²¹ V/m² that passed our other checks, our DFT code's and VASP's sizes differed by over a quarter at 3 of 36 sites of Pd.", "At Pd, Sn1 and Sn2, a coarser mesh of k-points may change the gradient by up to a quarter, or by 0.04 × 10²¹ V/m² where it is small.", "Where the asymmetry is near 1, Vzz's sign and axis say little.", "The remaining notes are on the crystal's structure and ground state.", "The crystal's relaxation began in space group P-1 with 7 atoms in the primitive cell, and ended within 0.03 Å of the higher symmetry of space group C2/m.", "Another structure of this formula, one from Alexandria in space group R-3m, lies 34 meV per atom below the crystal."]}, "run_times": {"this_property": ["Our DFT code, r²SCAN single point with electric field gradients (7 atoms, 2,856 k-points): 61 s on 16 vCPUs (Intel Xeon).", "Our DFT code, r²SCAN single point with electric field gradients on a coarser k-mesh as a check (7 atoms, 1,260 k-points): 2.0 min on 16 vCPUs (Intel Xeon).", "Our DFT code, r²SCAN single point (7 atoms, 616 k-points): 36 s on 16 vCPUs (Intel Xeon).", "Together these used 58 vCPU-minutes."]}}